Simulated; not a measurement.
{"material": "amorphous Hf₀.₈Mg₀.₂O₁.₈ on monolayer MoSe₂", "family": "amorphous insulators on monolayer channels", "design": {"channel": "MoSe2", "host": "Hf", "guest": "Mg", "share": 0.2, "nitrogen": 0}, "what": "one periodic stack of amorphous Hf₀.₈Mg₀.₂O₁.₈ and monolayer MoSe₂, with two interfaces", "formula": "Hf36Mg9Mo12H8O85Se24", "method": "A stack is periodic, with one perfect trigonal prismatic sheet of 12 formula units between the two faces of a film of the insulator. The film was melted and quenched alone by the learned potential PET-MAD, with every mass set to 25 u, and four hydrogens on each face, which extra anions balance (two H₂O in an oxide). Restraints kept it within 21 Å, the anions apart, and each hydrogen on an anion near its face. That potential, with D3's dispersion, laid the sheet on the film and set the stack's height. Then r²SCAN+rVV10 relaxed its atoms for up to about eight steps at Γ, and r²SCAN at one other k-point lined up the sheet and the film's middle by the potentials at their atoms. The insulator's edges are medians over 6 cells of the glass alone, which PET-MAD quenched and r²SCAN relaxed. They are from PBE0 with 1/ε∞ of exact exchange, in one snapshot of PET-MAD's zero-point and 300 K vibrations. The sheet is cut from the 2H crystal, as r²SCAN+rVV10 relaxes that. Its edges are the free sheet's in HSE06, each moved as spin–orbit coupling moves r²SCAN's. The code is our DFT code, but for the crystal, the spin–orbit shifts and the glass's ε∞, which are VASP's.", "check_against_measurements": {"summary": "This method failed its check, against 20 barriers for holes by photoemission on MoS₂ and WS₂ of one or more layers. A change of insulator was 1.31 eV off (root mean square), where 0.5 was allowed and predicting no change gives 1.28. The values were 1.0 eV off, and the worst, one each of TiO₂ and ZnO, 2.5 eV. Three changes of channel on silica were 0.95 eV off, against 0.57. Six conduction edges by internal photoemission were from 0.4 eV too low to 1.4 eV too high. These figures are from before hydrogen was tethered to the anions in the melt. The channel's gap, which the barrier for electrons subtracts, is unchecked, as are the density, the permittivity and the bonds.", "properties": {}}, "caveats": ["The barriers rest on the dipoles of the film's faces, which the potential and the assumed amount of hydrogen set, and the standard errors leave that out. The potential feels no long-range field, and nothing keeps a film unpolarised. So a stack's barriers are for the film's middle, between faces whose own can differ by 2 eV. An insulator that is grown on a sheet may meet it quite differently, and its screening of the sheet's gap isn't included.", "A stack has a gap if r²SCAN gives it over 0.3 eV at its one k-point. The others are averaged in, and the mean is unsound if they are the majority.", "By our own rule, a cell is partly crystallised if its cations' strongest Bragg peak is over half a perfect crystal's. Glassy ones have 0.15 to 0.4 of it, and some lie between.", "The hybrid's gaps of these glasses can miss those of real films by about 2 eV either way. Silica's is 9.9 eV against a measured 8.9 (Afanas'ev and Stesmans, 2000).", "The quick quench leaves defects in some films, such as molecules of water, or silicon with under four anions."], "this_stack": {"electron_barrier_ev": 2.05, "hole_barrier_ev": 2.34, "r2scan_gap_at_one_k_point_ev": 1.998}, "mean_of_all_stacks": {"electron_barrier_ev": 2.124, "hole_barrier_ev": 2.266, "percent_with_a_gap": 100.0}, "partly_crystallised": false, "strongest_bragg_peak_of_the_cations": 0.34, "closest_pair_across_without_hydrogen": {"atoms": "Se–O", "angstrom": 3.09}, "hydrogens_on_no_anion": 0, "oxygens_with_two_or_more_hydrogens": 0, "quench_ps": 13.8, "structure_from_learned_potential": {"lattice_angstrom": [[11.46, 0.0, 0.0], [-5.73, 9.924, 0.0], [0.0, 0.0, 24.576]], "sites_fractional": [["Mo", 0.1562, 0.6297, 0.0704], ["Se", 0.8231, 0.2971, 0.0048], ["Se", 0.8233, 0.2968, 0.1381], ["Mo", 0.3235, 0.9632, 0.0694], ["Se", 0.9898, 0.628, 0.0024], ["Se", 0.9897, 0.6322, 0.1375], ["Mo", 0.1572, 0.1293, 0.068], ["Se", 0.8219, 0.7954, 0.0009], ["Se", 0.8208, 0.7957, 0.1345], ["Mo", 0.3231, 0.4626, 0.0706], ["Se", 0.9898, 0.1317, 0.0013], ["Se", 0.9903, 0.1278, 0.1347], ["Mo", 0.4887, 0.7964, 0.0698], ["Se", 0.1572, 0.4631, 0.0039], ["Se", 0.1566, 0.4631, 0.1382], ["Mo", 0.4903, 0.2959, 0.0697], ["Se", 0.1571, 0.962, 0.0011], ["Se", 0.1551, 0.9627, 0.1356], ["Mo", 0.655, 0.6282, 0.0689], ["Se", 0.3248, 0.2982, 0.0019], ["Se", 0.3215, 0.2938, 0.1362], ["Mo", 0.8222, 0.9629, 0.0681], ["Se", 0.4878, 0.6292, 0.0024], ["Se", 0.4902, 0.6302, 0.1371], ["Mo", 0.6553, 0.1298, 0.0707], ["Se", 0.3222, 0.7949, 0.0022], ["Se", 0.3228, 0.7973, 0.1373], ["Mo", 0.8229, 0.464, 0.0708], ["Se", 0.4909, 0.13, 0.0025], ["Se", 0.4879, 0.1294, 0.1375], ["Mo", 0.9892, 0.7959, 0.0687], ["Se", 0.6572, 0.462, 0.0022], ["Se", 0.6552, 0.4635, 0.1372], ["Mo", 0.9905, 0.2972, 0.0704], ["Se", 0.6543, 0.9639, 0.002], ["Se", 0.6572, 0.9624, 0.1366], ["O", 0.9265, 0.6401, 0.436], ["O", 0.8606, 0.5098, 0.2771], ["O", 0.8043, 0.654, 0.3503], ["Mg", 0.748, 0.1643, 0.8275], ["O", 0.3241, 0.1938, 0.7432], ["Hf", 0.7931, 0.7885, 0.3009], ["Hf", 0.6558, 0.4583, 0.3059], ["O", 0.1326, 0.7257, 0.7186], ["Hf", 0.9521, 0.5506, 0.5056], ["Hf", 0.1059, 0.4451, 0.6226], ["Hf", 0.2782, 0.6861, 0.4363], ["O", 0.6982, 0.0734, 0.2698], ["O", 0.0335, 0.8918, 0.6573], ["O", 0.5564, 0.4249, 0.7875], ["O", 0.0716, 0.3577, 0.2945], ["O", 0.4618, 0.8652, 0.6719], ["O", 0.628, 0.6149, 0.6378], ["O", 0.1171, 0.5088, 0.8915], ["Hf", 0.1663, 0.8977, 0.5126], ["Hf", 0.3793, 0.1121, 0.2937], ["O", 0.2897, 0.8848, 0.5703], ["Hf", 0.4257, 0.0017, 0.4248], ["O", 0.0361, 0.7277, 0.5515], ["O", 0.7146, 0.424, 0.6973], ["Hf", 0.2076, 0.1416, 0.4247], ["O", 0.2761, 0.378, 0.8376], ["Hf", 0.3295, 0.3829, 0.7577], ["O", 0.5111, 0.4668, 0.3447], ["O", 0.3308, 0.5375, 0.3613], ["O", 0.3318, 0.4284, 0.2508], ["O", 0.2316, 0.1194, 0.2592], ["O", 0.6309, 0.8061, 0.3182], ["O", 0.7675, 0.0844, 0.6969], ["O", 0.1912, 0.5547, 0.7829], ["O", 0.1975, 0.6431, 0.6392], ["O", 0.4792, 0.8733, 0.4648], ["O", 0.459, 0.7066, 0.8745], ["O", 0.8284, 0.3143, 0.8752], ["O", 0.7583, 0.4023, 0.3641], ["O", 0.5694, 0.7142, 0.5556], ["O", 0.778, 0.9263, 0.4544], ["Mg", 0.3029, 0.4415, 0.5029], ["Hf", 0.4068, 0.4436, 0.6208], ["O", 0.2416, 0.8449, 0.447], ["O", 0.8386, 0.7077, 0.7253], ["Hf", 0.1761, 0.2559, 0.2747], ["O", 0.8742, 0.3589, 0.4667], ["Mg", 0.8932, 0.0559, 0.4001], ["O", 0.4895, 0.4363, 0.5482], ["O", 0.0142, 0.0734, 0.7158], ["O", 0.8866, 0.215, 0.3749], ["O", 0.4722, 0.4151, 0.6971], ["Mg", 0.256, 0.7658, 0.2997], ["O", 0.4025, 0.6151, 0.4639], ["O", 0.288, 0.2429, 0.6301], ["Hf", 0.9422, 0.984, 0.5173], ["Hf", 0.5896, 0.7835, 0.4814], ["O", 0.6878, 0.6944, 0.8095], ["Mg", 0.8846, 0.2086, 0.2916], ["Mg", 0.2855, 0.5592, 0.8587], ["O", 0.2806, 0.9743, 0.6603], ["O", 0.5942, 0.955, 0.5881], ["O", 0.1809, 0.3606, 0.7101], ["O", 0.6383, 0.6588, 0.4366], ["Hf", 0.8422, 0.7656, 0.4292], ["O", 0.9313, 0.2625, 0.7925], ["O", 0.4719, 0.1738, 0.5733], ["Hf", 0.5439, 0.2708, 0.7334], ["Hf", 0.1357, 0.4043, 0.3725], ["O", 0.1028, 0.0088, 0.5551], ["O", 0.9759, 0.1211, 0.2584], ["Mg", 0.6878, 0.6164, 0.5591], ["Hf", 0.9594, 0.6024, 0.353], ["O", 0.5933, 0.0688, 0.3722], ["O", 0.3976, 0.6067, 0.6592], ["Hf", 0.8741, 0.8904, 0.6879], ["O", 0.7991, 0.9172, 0.6186], ["O", 0.4291, 0.8224, 0.7697], ["O", 0.936, 0.8775, 0.245], ["O", 0.1796, 0.2378, 0.3573], ["Hf", 0.2889, 0.6781, 0.7196], ["O", 0.76, 0.4832, 0.551], ["Hf", 0.5333, 0.9134, 0.3121], ["Hf", 0.1284, 0.7798, 0.6307], ["O", 0.9851, 0.2379, 0.633], ["Hf", 0.4568, 0.0161, 0.6132], ["Hf", 0.5695, 0.7795, 0.6322], ["O", 0.9686, 0.4376, 0.5724], ["O", 0.646, 0.6105, 0.2629], ["O", 0.5447, 0.277, 0.2764], ["O", 0.3574, 0.3231, 0.4558], ["O", 0.3751, 0.8327, 0.368], ["O", 0.6623, 0.7975, 0.7106], ["O", 0.9353, 0.6156, 0.642], ["O", 0.1427, 0.6065, 0.4932], ["Hf", 0.0055, 0.4489, 0.8294], ["O", 0.884, 0.1221, 0.5361], ["Hf", 0.4791, 0.2682, 0.509], ["O", 0.6724, 0.9775, 0.8045], ["Hf", 0.8036, 0.419, 0.6202], ["O", 0.8913, 0.9046, 0.3648], ["O", 0.0405, 0.1393, 0.4566], ["Mg", 0.9881, 0.2806, 0.4903], ["Hf", 0.2008, 0.0893, 0.6771], ["Hf", 0.6294, 0.6012, 0.724], ["O", 0.0849, 0.7502, 0.3107], ["O", 0.1132, 0.5708, 0.3784], ["O", 0.0477, 0.9291, 0.4528], ["O", 0.9172, 0.5458, 0.8022], ["Hf", 0.9692, 0.2343, 0.7163], ["O", 0.8266, 0.7757, 0.5146], ["O", 0.9613, 0.4179, 0.6902], ["Hf", 0.5583, 0.7726, 0.8108], ["O", 0.3989, 0.7255, 0.275], ["O", 0.1536, 0.3984, 0.452], ["O", 0.3298, 0.0869, 0.373], ["O", 0.5761, 0.2043, 0.4563], ["O", 0.322, 0.0883, 0.4787], ["Hf", 0.4552, 0.5869, 0.2925], ["Mg", 0.4598, 0.509, 0.4126], ["O", 0.4518, 0.5881, 0.7643], ["O", 0.6065, 0.1712, 0.7818], ["O", 0.7174, 0.2232, 0.6078], ["Hf", 0.7425, 0.2557, 0.4079], ["Hf", 0.9334, 0.5909, 0.7248], ["O", 0.3972, 0.9566, 0.2733], ["Hf", 0.5805, 0.0043, 0.7346], ["Hf", 0.7913, 0.1016, 0.6066], ["O", 0.2435, 0.4309, 0.5771], ["O", 0.5267, 0.1223, 0.6859], ["H", 0.0273, 0.9004, 0.2538], ["H", 0.956, 0.0307, 0.2468], ["H", 0.9072, 0.5643, 0.2459], ["H", 0.6934, 0.0598, 0.2308], ["H", 0.7821, 0.7326, 0.8166], ["H", 0.2403, 0.3041, 0.8628], ["H", 0.5929, 0.4561, 0.8232], ["H", 0.8157, 0.3342, 0.9119]]}, "structure_after_r2scan": {"lattice_angstrom": [[11.46, 0.0, 0.0], [-5.73, 9.924, 0.0], [0.0, 0.0, 24.576]], "sites_fractional": [["Mo", 0.1484, 0.5426, 0.0668], ["Se", 0.814, 0.208, 1.0], ["Se", 0.8161, 0.211, 0.1346], ["Mo", 0.3145, 0.8758, 0.067], ["Se", 0.9826, 0.5432, 0.999], ["Se", 0.9817, 0.5438, 0.1343], ["Mo", 0.1492, 0.0433, 0.066], ["Se", 0.8149, 0.7101, 0.9985], ["Se", 0.8143, 0.7088, 0.1339], ["Mo", 0.3148, 0.3769, 0.0666], ["Se", 0.9817, 0.0433, 0.9986], ["Se", 0.9833, 0.0434, 0.1329], ["Mo", 0.4814, 0.7101, 0.067], ["Se", 0.148, 0.3766, 0.9987], ["Se", 0.1483, 0.3754, 0.1348], ["Mo", 0.4827, 0.2105, 0.0663], ["Se", 0.1489, 0.876, 0.9988], ["Se", 0.1475, 0.8767, 0.1344], ["Mo", 0.648, 0.5431, 0.066], ["Se", 0.3158, 0.2109, 0.9986], ["Se", 0.316, 0.2104, 0.1336], ["Mo", 0.8149, 0.8762, 0.0666], ["Se", 0.4807, 0.5439, 0.9987], ["Se", 0.482, 0.5431, 0.1341], ["Mo", 0.648, 0.0423, 0.0676], ["Se", 0.3146, 0.7093, 0.9992], ["Se", 0.3142, 0.7092, 0.1348], ["Mo", 0.8149, 0.3771, 0.0667], ["Se", 0.4821, 0.0422, 0.9994], ["Se", 0.4808, 0.0435, 0.1345], ["Mo", 0.9815, 0.71, 0.0664], ["Se", 0.6489, 0.3767, 0.9985], ["Se", 0.6484, 0.3775, 0.1342], ["Mo", 0.9825, 0.2101, 0.0667], ["Se", 0.6476, 0.8766, 0.9994], ["Se", 0.6488, 0.8755, 0.1353], ["O", 0.916, 0.6659, 0.4347], ["O", 0.839, 0.5406, 0.2748], ["O", 0.7873, 0.6788, 0.3518], ["Mg", 0.7765, 0.187, 0.8286], ["O", 0.3565, 0.2088, 0.7461], ["Hf", 0.7725, 0.8119, 0.3032], ["Hf", 0.6356, 0.4826, 0.3068], ["O", 0.1495, 0.7482, 0.7164], ["Hf", 0.947, 0.5818, 0.5024], ["Hf", 0.0936, 0.4822, 0.6218], ["Hf", 0.2692, 0.7105, 0.4341], ["O", 0.6815, 0.0956, 0.2684], ["O", 0.0535, 0.9089, 0.6549], ["O", 0.5913, 0.4434, 0.7883], ["O", 0.0547, 0.3811, 0.2971], ["O", 0.4754, 0.8855, 0.6735], ["O", 0.6364, 0.6366, 0.6369], ["O", 0.1452, 0.5254, 0.892], ["Hf", 0.1595, 0.9242, 0.5133], ["Hf", 0.3552, 0.1321, 0.2942], ["O", 0.2968, 0.9175, 0.5684], ["Hf", 0.4117, 0.0259, 0.4244], ["O", 0.037, 0.7526, 0.5539], ["O", 0.7364, 0.4416, 0.6938], ["Hf", 0.195, 0.1683, 0.4264], ["O", 0.3155, 0.4023, 0.8463], ["Hf", 0.3669, 0.3981, 0.7669], ["O", 0.4966, 0.4949, 0.3489], ["O", 0.3114, 0.5643, 0.3666], ["O", 0.3178, 0.4526, 0.2541], ["O", 0.2062, 0.1386, 0.261], ["O", 0.6102, 0.829, 0.3212], ["O", 0.7886, 0.1049, 0.6988], ["O", 0.2259, 0.5802, 0.7848], ["O", 0.2289, 0.6781, 0.635], ["O", 0.4691, 0.8984, 0.4632], ["O", 0.4936, 0.7284, 0.8767], ["O", 0.8572, 0.3406, 0.8753], ["O", 0.7436, 0.4258, 0.3615], ["O", 0.5601, 0.7316, 0.5575], ["O", 0.7661, 0.9482, 0.46], ["Mg", 0.2834, 0.4648, 0.5078], ["Hf", 0.4016, 0.4576, 0.6258], ["O", 0.2307, 0.8687, 0.4474], ["O", 0.8591, 0.7196, 0.7168], ["Hf", 0.1587, 0.2816, 0.2755], ["O", 0.8615, 0.3905, 0.4624], ["Mg", 0.8766, 0.0798, 0.4049], ["O", 0.4824, 0.4532, 0.5528], ["O", 0.0282, 0.0821, 0.7146], ["O", 0.8712, 0.2363, 0.3747], ["O", 0.4929, 0.4324, 0.6978], ["Mg", 0.2376, 0.7891, 0.2988], ["O", 0.3875, 0.6389, 0.4682], ["O", 0.2941, 0.2559, 0.6328], ["Hf", 0.9338, 0.0055, 0.5208], ["Hf", 0.5753, 0.8077, 0.4846], ["O", 0.7258, 0.7213, 0.8056], ["Mg", 0.8689, 0.2292, 0.2907], ["Mg", 0.3174, 0.5834, 0.8605], ["O", 0.3003, 0.9962, 0.6618], ["O", 0.6068, 0.9777, 0.5901], ["O", 0.2085, 0.3485, 0.7231], ["O", 0.6249, 0.6838, 0.4407], ["Hf", 0.8307, 0.7912, 0.4307], ["O", 0.9594, 0.2805, 0.7944], ["O", 0.4849, 0.2002, 0.5729], ["Hf", 0.5684, 0.2874, 0.7339], ["Hf", 0.1124, 0.4216, 0.3765], ["O", 0.1015, 0.0395, 0.5544], ["O", 0.9628, 0.154, 0.25], ["Mg", 0.6758, 0.6369, 0.5562], ["Hf", 0.942, 0.6249, 0.3517], ["O", 0.578, 0.0922, 0.3711], ["O", 0.411, 0.6267, 0.6677], ["Hf", 0.891, 0.9056, 0.6827], ["O", 0.8189, 0.9435, 0.6143], ["O", 0.4573, 0.8364, 0.7703], ["O", 0.906, 0.8989, 0.2442], ["O", 0.1666, 0.2641, 0.3587], ["Hf", 0.3083, 0.7024, 0.7192], ["O", 0.7549, 0.5118, 0.5471], ["Hf", 0.5154, 0.9379, 0.311], ["Hf", 0.1505, 0.8043, 0.6284], ["O", 0.9957, 0.273, 0.6361], ["Hf", 0.471, 0.0418, 0.6132], ["Hf", 0.5781, 0.7987, 0.6344], ["O", 0.9561, 0.4423, 0.563], ["O", 0.624, 0.6341, 0.265], ["O", 0.519, 0.3003, 0.279], ["O", 0.3425, 0.3477, 0.4596], ["O", 0.3577, 0.8569, 0.3673], ["O", 0.6843, 0.8189, 0.7091], ["O", 0.9676, 0.5973, 0.638], ["O", 0.1352, 0.6324, 0.4922], ["Hf", 0.0375, 0.4701, 0.8285], ["O", 0.8862, 0.1516, 0.539], ["Hf", 0.467, 0.2878, 0.5103], ["O", 0.6976, 0.9984, 0.8061], ["Hf", 0.7913, 0.436, 0.6123], ["O", 0.8717, 0.9299, 0.3665], ["O", 0.0287, 0.1581, 0.457], ["Mg", 0.9697, 0.3205, 0.4995], ["Hf", 0.2184, 0.1085, 0.6825], ["Hf", 0.6503, 0.6201, 0.7223], ["O", 0.0666, 0.774, 0.3102], ["O", 0.0931, 0.5907, 0.3791], ["O", 0.0358, 0.9481, 0.4543], ["O", 0.9468, 0.5661, 0.8003], ["Hf", 0.0045, 0.2581, 0.7186], ["O", 0.8232, 0.7956, 0.5158], ["O", 0.026, 0.4557, 0.7032], ["Hf", 0.5889, 0.7926, 0.812], ["O", 0.3808, 0.7479, 0.2757], ["O", 0.1338, 0.417, 0.4559], ["O", 0.3132, 0.1088, 0.3738], ["O", 0.5645, 0.2316, 0.4551], ["O", 0.3123, 0.1121, 0.48], ["Hf", 0.4365, 0.6112, 0.2968], ["Mg", 0.4436, 0.5335, 0.4169], ["O", 0.4864, 0.6032, 0.7694], ["O", 0.6337, 0.1917, 0.7824], ["O", 0.7228, 0.2434, 0.6076], ["Hf", 0.7275, 0.2804, 0.406], ["Hf", 0.9549, 0.6033, 0.7232], ["O", 0.3776, 0.9799, 0.2727], ["Hf", 0.604, 0.0232, 0.7368], ["Hf", 0.8035, 0.1266, 0.6115], ["O", 0.241, 0.4573, 0.5855], ["O", 0.5476, 0.1395, 0.6865], ["H", 0.9988, 0.9203, 0.2487], ["H", 0.9395, 0.0615, 0.2408], ["H", 0.8823, 0.5984, 0.244], ["H", 0.6766, 0.0916, 0.2291], ["H", 0.8211, 0.7621, 0.8114], ["H", 0.2722, 0.3348, 0.874], ["H", 0.6352, 0.4792, 0.8226], ["H", 0.8333, 0.3713, 0.9073]]}, "definitions": "The barrier for holes is the channel's valence edge less the insulator's, and that for electrons is the insulator's conduction edge less the channel's. By our own rule, the glass's valence edge passes over one filled level for every 20 anions, which in oxides usually puts it 0.2 to 0.7 eV under the highest, and with nitrogen can put it further. Its conduction edge passes over up to as many empty levels that are spread over fewer than ten atoms.", "run_times": ["r²SCAN and HSE06 on the channel in our DFT code, 2 runs (3 to 12 atoms): 10 to 58 s each on 16 vCPUs (AMD EPYC).", "melt, quench and vibrations of the glass with PET-MAD, 6 runs (98 atoms): 1,162 to 2,651 s each on 4 vCPUs (AMD EPYC, Intel Xeon).", "r²SCAN relaxation of the glass in our DFT code, 6 runs (98 atoms): 187 to 298 s each on 16 vCPUs (AMD EPYC).", "levels of the glass in our DFT code, once with HSE06 and twice with dielectric-dependent PBE0, 6 runs (98 atoms): 358 to 426 s each on 16 vCPUs (AMD EPYC).", "melt and quench of the film with PET-MAD, 16 runs (138 atoms): 1,072 to 2,748 s each on 4 vCPUs (AMD EPYC, Intel Xeon).", "relaxation of the sheet on the film with PET-MAD and D3, 16 runs (174 atoms): 331 to 861 s each on 4 vCPUs (AMD EPYC, Intel Xeon).", "r²SCAN+rVV10 relaxation of the stack in our DFT code, 16 runs (174 atoms): 94 to 286 s each on 16 vCPUs (AMD EPYC, Intel Xeon)."]}